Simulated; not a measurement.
{"formula": "Sr2Ir3O8", "space_group": "C2/m", "property": "Mössbauer parameters", "of": {"nucleus": "193Ir"}, "method": {"name": "r²SCAN", "program": "dft", "known_error": "These runs use the DFT code's usual PAW data, as the ground state did."}, "notes": ["The hyperfine field rests on the calculated magnetic order, leaves out its orbital and dipolar parts, which can be as large, and isn't given as a value. It has hardly been tested at this nucleus, and may be several times off.", "Spin–orbit coupling is left out, which can move the gradients at and beside Ir. In our tests it moved some heavy elements' by next to nothing, and Bi's in Bi₂Se₃ by over half.", "The gradients are those of the magnetic state, whose order, uneven filling of the orbitals or slight distortion can give a site a gradient or an asymmetry that the structure's symmetry forbids.", "The gradient at Ir depends on how its open d shell is filled, which spin–orbit coupling, left out here, can change. In our tests on four salts of Fe with nearly degenerate d orbitals, the splittings were mostly 1.6 to 3 times too large.", "Where the asymmetry is near 1, the signs and Vzz's axis say little.", "The remaining notes are on the crystal's structure and ground state.", "The magnetic orders were compared without spin–orbit coupling, which is strong on Ir, and can change which is lowest.", "r²SCAN can choose the wrong magnetic order, or give one to a crystal that really has none."], "caution": "The crystal's structure or ground state is in some doubt; see the notes after the results.", "structure": {"cell": {"a": 11.358, "b": 6.361, "c": 5.391, "beta": 110.76}, "sites": [["Sr", "4i", 0.2801, 0, 0.8325], ["Ir", "2a", 0, 0, 0], ["Ir", "4h", 0, 0.2546, 0.5], ["O", "4i", 0.0918, 0, 0.4088], ["O", "4i", 0.4013, 0, 0.5409], ["O", "8j", 0.097, 0.2189, 0.8868]], "relaxed_in": "r²SCAN", "starting_structure": "a calculated one from the Alexandria database"}, "values": {"sites": {"Ir1": {"isomer_shift_mm_per_s": -1.08, "quadrupole_splitting_mm_per_s": -1.13, "Vzz_1e21_V_per_m2": -6.57, "asymmetry": 0.86, "Vzz_axis": "towards a neighbouring O", "contact_hyperfine_field_T": null}, "Ir2": {"isomer_shift_mm_per_s": -0.64, "quadrupole_splitting_mm_per_s": -2.14, "Vzz_1e21_V_per_m2": -12.9, "asymmetry": 0.66, "Vzz_axis": "towards a neighbouring O", "contact_hyperfine_field_T": null}}, "mean_isomer_shift_mm_per_s": -0.79}, "ground_state": {"method": "r²SCAN", "program": "dft", "energy_above_hull_meV_per_atom": 27, "magnetic_order": "antiferromagnetic"}, "notes_on_the_results": {"notes": ["The parameters are for atoms at rest. Velocities are for the γ ray of 73 keV. The splitting has the sign of eQVzz, for the ground level's tabulated quadrupole moment Q of +751 mb (Stone, IAEA, INDC(NDS)-0833, 2021). A site's number counts its element's sites in the structure's order.", "At Ir1 the calculation gives a contact hyperfine field of size 5.1 T.", "At Ir2 the calculation gives a contact hyperfine field of size 32.8 T.", "By Löwdin's projections in the DFT code, Ir1's d orbitals hold 7.09 electrons, and dxy + dx²−y² − (dxz + dyz)/2 − dz² is −0.34, with z along the axis of Vzz; Ir2's d orbitals hold 7.04 electrons, and dxy + dx²−y² − (dxz + dyz)/2 − dz² is −0.17, with z along the axis of Vzz. These counts move charge from anions to cations, so they compare only between sites with like neighbours, and to about 0.03 electron. A positive imbalance makes Vzz more positive, but uneven p orbitals, which aren't counted, often outweigh it.", "The isomer shift is against Ir metal, from the density at the nucleus by a straight line that is fitted to the measured shifts of 7 sites. So few sites make the known error itself unsure, and five of them are complex ions, which we calculated in salts of our own choice.", "The remaining notes are on the crystal's structure and ground state.", "In its magnetic order, a distortion strains the crystal by up to 0.9% and shifts atoms by up to 0.04 Å, which is averaged out in the structure that is given.", "Without a U, the gap in r²SCAN of a compound with moments on an open d shell can be several times too narrow.", "We don't give the band gap with spin–orbit coupling, which is in doubt."]}, "run_times": {"this_property": ["r²SCAN single point with electric field gradients (26 atoms, 256 k-points, spin-polarised): 45 s on 16 vCPUs (Intel Xeon).", "r²SCAN single point (26 atoms, 256 k-points, spin-polarised): 85 s on 16 vCPUs (AMD EPYC).", "Together these used 35 vCPU-minutes."]}}